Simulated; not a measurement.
{"material": "amorphous SiO₂/largely crystalline HfO₂ with an oxide layer of 75% Mo and 25% Tc", "family": "dipole layers between amorphous silica and largely crystalline hafnia", "design": {"dopant": "Tc", "codopant": "Mo", "share": 75}, "added_cations_1e14_per_cm2": {"Mo": 5.44, "Tc": 1.81}, "method": "Learned potentials made this structure. NEP89 quenched the two films, and PET-MAD relaxed them, and then, with every mass set to 25 u, melted the middle of the stack at 5000 K, held it at 3200 K for 4.5 ps, cooled it to 1400 K in 9 ps and then to 100 K, and relaxed it. r²SCAN at 500 eV (PAW, Γ point, dipole correction) then relaxed it for up to 12 steps, towards 0.12 eV/Å. Atoms tagged 0 stayed where the potentials put them, and those tagged 2 moved as one body. The undoped stacks' and crystalline oxides' values were calculated beforehand in the DFT code, with the same PAW files. A threshold shift is the vacuum step of a blank, which is the same stack with a layer of HfO₂, less this stack's. In trials with Tc alone, no chain of bonds joined the silica to the hafnia in 8 of 11 cells. The shift of such a cell is that of two separate faces with the oxide between them, and not of a bonded gate stack.", "check_against_measurements": "This method missed its check: for six elements, differences between mean shifts were 0.32 V off, where 0.25 was allowed and predicting no change gives 0.44. That supports a large change's direction, and not its size. The other quantities are unchecked. No measured shift was compared for Mo. No measured shift was compared for Tc.", "limits": "There is no silicon channel, gate metal or fixed charge, and the layer was put at the interface by hand. The potentials have no explicit long-range electrostatics. PET-MAD's energies favour large dipoles more than r²SCAN's do, so it probably exaggerates differences between layers. The slab's free faces can set its gap. The melt's height is fixed by an assumed volume for each oxide, which the added thickness mostly repeats.", "note": "This is one small glass. Its step scatters from glass to glass by 0.6 to 1.2 V, depending on the layer, so only the mean of many is a prediction. A state's shares are as the DFT code divides it among the atoms, and another division would give other shares.", "zero_of_the_shifts": "The blank only adds HfO₂ to HfO₂, which should shift nothing, yet its vacuum step lies 0.26 ± 0.05 V from that of the stack with no layer, for an unknown cause. So the zero of these shifts is unsure by about that much, and those from the blank were mostly more negative than the measured ones.", "r2SCAN": {"vacuum_step_hafnia_less_silica_eV": -0.727, "slab_gap_eV": 1.575, "highest_filled_state_shares": {"Si": 0.0, "O": 0.96, "Hf": 0.04, "Mo": 0.0, "Tc": 0.0}, "lowest_empty_state_shares": {"Si": 0.01, "O": 0.4, "Hf": 0.0, "Mo": 0.5, "Tc": 0.08}, "threshold_shift_V": -1.248, "largest_force_left_eV_per_angstrom": 0.915, "dopants": {"Mo": {"effective_coordination_number": 3.91, "oxygen_bond_angstrom": 1.787, "share_of_its_oxygens_on_Si": 0.16, "share_of_its_oxygens_on_Hf": 0.48}, "Tc": {"effective_coordination_number": 3.9, "oxygen_bond_angstrom": 1.714, "share_of_its_oxygens_on_Si": 0.0, "share_of_its_oxygens_on_Hf": 0.25}}, "Si_O_Si_bridges": 46, "oxygens_on_one_Si": 4, "O_O_bonds": 0}, "structure_from_the_learned_potentials": {"cell_angstrom": [10.5, 10.5, 31.0], "elements": "Si Si O O O Si O Si Si O O Si O O Si O O O O O O Si O O Si Si Si Si O O O Si O O O O Si O Si O O O O O Si O O O Si O O Si O Si O O Si O O O Si O Si O O O O O Si O Si O O O O Hf O Hf O Hf O O Hf O Hf Hf O O Hf O O O Hf O Hf O Hf O O O Hf O Hf O Hf Hf O Hf O O O O O O O O O O O O Hf O O O O Hf Hf O O Hf O O O Hf Hf Hf O Hf O O Hf O O O O O O O O O O O O O O Mo O O Mo O O Mo O Mo O Tc Mo O O Mo O O O O O Tc O", "tags": "011011000100011110110110101111011001110111111100100100111010000011000100212111112222122221121212211111221112212111212121221212121222212221112211111111111111111111111111111111111", "positions_angstrom": [[5.265, 9.789, 6.134], [7.535, 5.78, 9.147], [1.572, 6.325, 13.299], [4.364, 3.748, 6.539], [8.613, 5.302, 10.251], [1.28, 5.747, 11.811], [2.082, 4.79, 7.189], [4.171, 7.804, 8.147], [0.012, 1.104, 6.861], [4.061, 10.232, 11.735], [4.382, 6.175, 7.867], [0.307, 8.926, 5.869], [2.952, 1.602, 7.344], [8.089, 1.537, 12.785], [9.853, 8.047, 11.101], [7.472, 3.996, 12.622], [6.389, 6.358, 12.69], [5.263, 8.869, 7.511], [9.156, 2.828, 10.699], [10.365, 9.44, 11.707], [6.665, 4.502, 8.66], [4.406, 8.705, 11.274], [1.776, 2.931, 9.092], [0.81, 10.486, 5.972], [0.747, 10.092, 12.872], [8.231, 9.89, 6.106], [2.524, 7.63, 13.532], [6.951, 7.349, 11.555], [6.252, 4.833, 14.821], [6.595, 9.499, 17.815], [0.596, 0.721, 8.359], [6.227, 4.852, 13.195], [0.252, 4.548, 11.508], [3.448, 6.298, 5.498], [4.139, 8.991, 5.208], [8.518, 7.591, 11.903], [3.015, 0.913, 11.409], [6.633, 2.531, 10.672], [2.056, 1.378, 8.677], [3.59, 7.742, 12.318], [9.352, 8.355, 9.628], [1.645, 8.981, 13.595], [6.66, 6.802, 10.041], [4.759, 4.296, 12.822], [9.82, 4.242, 10.222], [3.455, 2.437, 11.626], [1.498, 8.148, 5.078], [10.365, 4.466, 8.666], [7.868, 2.717, 11.7], [6.758, 9.815, 5.448], [2.825, 8.132, 7.289], [5.872, 3.404, 9.541], [8.307, 6.558, 7.959], [2.994, 7.885, 5.681], [4.055, 8.2, 9.744], [2.769, 0.586, 9.84], [3.832, 4.006, 11.529], [8.932, 0.849, 6.498], [0.615, 7.021, 11.03], [9.318, 9.075, 5.18], [3.603, 5.219, 6.759], [0.397, 2.699, 6.75], [4.455, 2.186, 7.145], [5.073, 0.924, 6.308], [4.704, 4.261, 10.209], [2.674, 5.102, 11.334], [5.297, 2.321, 8.544], [10.45, 8.149, 7.288], [1.056, 3.74, 7.859], [5.994, 8.646, 11.578], [9.045, 8.014, 8.117], [8.076, 9.159, 7.539], [2.179, 5.6, 25.862], [9.432, 8.922, 18.679], [9.174, 5.6, 25.859], [2.397, 8.565, 20.655], [3.746, 5.294, 19.69], [3.916, 5.069, 21.797], [0.467, 7.82, 20.768], [7.485, 0.498, 21.741], [9.168, 2.79, 25.918], [2.173, 0.349, 25.868], [0.426, 1.641, 25.496], [0.43, 0.388, 23.912], [5.46, 10.208, 19.486], [9.181, 9.479, 24.399], [9.179, 0.351, 25.87], [0.425, 3.114, 24.11], [3.927, 6.889, 25.494], [7.315, 9.589, 20.244], [6.208, 4.598, 19.764], [5.676, 8.039, 25.921], [7.399, 5.166, 21.553], [5.672, 0.349, 25.855], [1.833, 4.705, 18.571], [7.434, 0.382, 23.912], [2.177, 4.227, 24.391], [9.423, 4.317, 22.298], [2.053, 4.44, 22.365], [2.516, 9.707, 22.182], [8.972, 8.321, 20.635], [5.438, 0.014, 21.877], [9.172, 4.225, 24.392], [7.412, 5.636, 23.912], [0.569, 5.986, 21.828], [3.498, 1.126, 21.939], [5.472, 3.432, 17.39], [5.67, 4.229, 24.395], [2.179, 2.792, 25.919], [3.627, 4.802, 16.039], [2.177, 8.042, 25.92], [2.556, 6.772, 21.621], [8.915, 6.626, 21.65], [6.263, 1.55, 19.985], [7.431, 8.36, 24.109], [0.787, 4.697, 20.25], [5.672, 5.597, 25.873], [8.902, 1.788, 21.454], [3.914, 0.38, 23.907], [1.64, 1.765, 21.684], [5.677, 9.471, 24.391], [5.669, 2.79, 25.919], [7.766, 4.808, 17.13], [3.928, 8.356, 24.102], [8.923, 9.552, 22.2], [3.922, 1.64, 25.488], [4.989, 2.982, 19.438], [3.924, 3.104, 24.094], [5.807, 4.248, 22.387], [7.426, 6.889, 25.496], [0.43, 8.36, 24.099], [0.431, 5.637, 23.907], [7.419, 3.11, 24.1], [0.029, 2.832, 21.26], [0.429, 6.893, 25.49], [2.178, 9.478, 24.393], [3.931, 5.633, 23.91], [5.36, 6.596, 19.476], [3.343, 9.149, 17.39], [3.65, 0.709, 19.905], [7.422, 1.643, 25.49], [9.182, 8.04, 25.922], [0.43, 2.178, 19.297], [4.06, 3.008, 21.23], [8.806, 10.118, 16.039], [1.482, 10.014, 19.437], [7.648, 9.625, 13.771], [2.943, 2.966, 18.719], [4.367, 8.401, 19.796], [9.876, 4.957, 14.817], [10.214, 0.265, 13.921], [7.57, 6.858, 19.358], [5.407, 6.36, 17.382], [9.356, 2.315, 15.413], [10.117, 5.87, 18.183], [8.425, 0.484, 14.324], [8.668, 4.225, 19.907], [3.176, 7.469, 15.011], [1.861, 1.191, 18.851], [4.943, 0.911, 17.674], [1.748, 1.014, 17.187], [8.34, 10.013, 17.78], [1.263, 3.096, 14.267], [8.497, 5.398, 18.568], [6.851, 1.281, 15.36], [5.214, 0.808, 15.917], [5.28, 4.867, 16.393], [1.666, 0.754, 12.27], [0.86, 8.559, 16.404], [2.397, 7.926, 16.672], [4.986, 9.767, 15.318], [4.112, 1.799, 15.14], [8.485, 1.086, 18.355], [0.868, 3.874, 16.958], [5.729, 6.521, 21.416], [0.085, 3.544, 15.375], [2.275, 6.577, 17.909]]}, "structure_after_r2SCAN": {"cell_angstrom": [10.5, 10.5, 31.0], "elements": "Si Si O O O Si O Si Si O O Si O O Si O O O O O O Si O O Si Si Si Si O O O Si O O O O Si O Si O O O O O Si O O O Si O O Si O Si O O Si O O O Si O Si O O O O O Si O Si O O O O Hf O Hf O Hf O O Hf O Hf Hf O O Hf O O O Hf O Hf O Hf O O O Hf O Hf O Hf Hf O Hf O O O O O O O O O O O O Hf O O O O Hf Hf O O Hf O O O Hf Hf Hf O Hf O O Hf O O O O O O O O O O O O O O Mo O O Mo O O Mo O Mo O Tc Mo O O Mo O O O O O Tc O", "tags": "011011000100011110110110101111011001110111111100100100111010000011000100212111112222122221121212211111221112212111212121221212121222212221112211111111111111111111111111111111111", "positions_angstrom": [[5.265, 9.789, 6.134], [7.555, 5.762, 9.152], [1.526, 6.385, 13.314], [4.364, 3.748, 6.539], [8.617, 5.244, 10.253], [1.342, 5.747, 11.831], [2.082, 4.79, 7.189], [4.171, 7.804, 8.147], [0.012, 1.104, 6.861], [4.109, 10.217, 11.712], [4.382, 6.175, 7.867], [0.307, 8.926, 5.869], [2.952, 1.602, 7.344], [8.062, 1.442, 12.765], [9.912, 8.017, 11.087], [7.619, 3.949, 12.612], [6.472, 6.293, 12.696], [5.263, 8.869, 7.511], [9.244, 2.78, 10.72], [10.435, 9.392, 11.724], [6.665, 4.502, 8.66], [4.43, 8.677, 11.289], [1.778, 2.932, 9.086], [0.81, 10.486, 5.972], [0.79, 10.09, 12.882], [8.231, 9.89, 6.106], [2.53, 7.651, 13.574], [6.997, 7.312, 11.573], [6.608, 4.799, 14.878], [6.769, 9.6, 17.941], [0.596, 0.721, 8.359], [6.401, 4.798, 13.265], [0.319, 4.558, 11.473], [3.448, 6.298, 5.498], [4.139, 8.991, 5.208], [8.573, 7.557, 11.882], [3.063, 0.904, 11.416], [6.705, 2.508, 10.642], [2.056, 1.378, 8.677], [3.575, 7.753, 12.334], [9.386, 8.353, 9.623], [1.683, 9.023, 13.667], [6.702, 6.793, 10.049], [4.938, 4.193, 12.913], [9.853, 4.217, 10.229], [3.538, 2.408, 11.682], [1.498, 8.148, 5.078], [10.365, 4.466, 8.666], [7.93, 2.656, 11.688], [6.758, 9.815, 5.448], [2.825, 8.132, 7.289], [5.898, 3.392, 9.551], [8.307, 6.558, 7.959], [2.994, 7.885, 5.681], [4.075, 8.183, 9.749], [2.786, 0.613, 9.845], [3.946, 3.974, 11.651], [8.932, 0.849, 6.498], [0.684, 6.995, 10.982], [9.318, 9.075, 5.18], [3.603, 5.219, 6.759], [0.397, 2.699, 6.75], [4.455, 2.186, 7.145], [5.073, 0.924, 6.308], [4.762, 4.241, 10.291], [2.77, 5.063, 11.524], [5.297, 2.321, 8.544], [10.45, 8.149, 7.288], [1.056, 3.74, 7.859], [6.011, 8.589, 11.618], [9.045, 8.014, 8.117], [8.076, 9.159, 7.539], [2.382, 5.749, 26.005], [9.605, 9.004, 18.729], [9.377, 5.749, 26.001], [2.612, 8.732, 20.771], [4.074, 5.455, 19.913], [4.095, 5.221, 21.932], [0.683, 7.922, 20.845], [7.702, 0.599, 21.89], [9.37, 2.939, 26.061], [2.376, 0.498, 26.011], [0.628, 1.79, 25.639], [0.632, 0.537, 24.055], [5.658, 10.329, 19.646], [9.384, 9.628, 24.541], [9.382, 0.5, 26.013], [0.628, 3.263, 24.253], [4.129, 7.039, 25.637], [7.523, 9.72, 20.368], [6.518, 4.752, 19.81], [5.879, 8.188, 26.064], [7.604, 5.318, 21.724], [5.875, 0.498, 25.997], [1.594, 4.369, 18.58], [7.637, 0.531, 24.055], [2.38, 4.376, 24.534], [9.619, 4.458, 22.458], [2.256, 4.578, 22.494], [2.703, 9.835, 22.328], [9.213, 8.45, 20.743], [5.628, 0.198, 21.963], [9.375, 4.374, 24.535], [7.615, 5.785, 24.055], [0.79, 6.139, 21.965], [3.685, 1.261, 22.06], [5.443, 3.467, 17.462], [5.872, 4.378, 24.538], [2.382, 2.941, 26.062], [4.009, 4.881, 15.709], [2.379, 8.191, 26.063], [2.757, 6.956, 21.764], [9.109, 6.786, 21.772], [6.373, 1.713, 20.006], [7.634, 8.509, 24.252], [0.928, 4.88, 20.406], [5.874, 5.746, 26.016], [9.09, 1.889, 21.551], [4.117, 0.529, 24.05], [1.815, 1.91, 21.543], [5.88, 9.62, 24.534], [5.872, 2.939, 26.062], [7.731, 4.671, 17.308], [4.13, 8.505, 24.244], [9.13, 9.676, 22.328], [4.124, 1.789, 25.631], [5.178, 3.229, 19.552], [4.126, 3.253, 24.236], [6.0, 4.417, 22.507], [7.628, 7.038, 25.639], [0.632, 8.509, 24.242], [0.634, 5.786, 24.05], [7.622, 3.259, 24.242], [0.142, 3.027, 21.331], [0.632, 7.042, 25.633], [2.381, 9.627, 24.536], [4.134, 5.782, 24.053], [5.57, 6.722, 19.557], [2.936, 8.709, 17.805], [3.734, 0.657, 20.08], [7.625, 1.792, 25.633], [9.384, 8.189, 26.065], [0.586, 2.541, 19.293], [4.281, 3.111, 21.364], [8.916, 10.212, 16.073], [1.375, 10.206, 19.832], [7.761, 9.539, 13.807], [3.087, 3.019, 18.922], [4.598, 8.532, 19.946], [9.847, 5.08, 15.008], [10.237, 0.289, 13.898], [7.882, 6.9, 19.353], [5.543, 6.388, 17.44], [9.232, 2.373, 15.255], [10.207, 5.474, 18.158], [8.453, 0.454, 14.341], [8.857, 4.215, 20.125], [3.195, 7.459, 15.037], [1.98, 1.262, 19.19], [4.976, 0.85, 17.771], [2.03, 0.928, 17.55], [8.507, 10.095, 17.85], [1.048, 3.246, 13.963], [8.553, 5.284, 18.702], [6.787, 1.129, 15.367], [5.166, 0.729, 16.03], [5.532, 4.902, 16.416], [1.71, 0.742, 12.266], [0.694, 7.914, 16.413], [2.31, 7.514, 16.714], [4.814, 9.669, 15.537], [4.059, 1.755, 15.299], [8.69, 1.17, 18.429], [0.954, 3.542, 16.746], [6.069, 6.696, 21.469], [0.008, 3.561, 15.248], [2.386, 5.935, 17.649]]}, "run_times": ["melt and quench of 2 cells with the learned potential PET-MAD, 64 runs (177 atoms): 2,484 to 8,202 s each on 4 vCPUs (AMD EPYC, Intel Xeon).", "r²SCAN relaxation, 128 runs (177 atoms): 149 to 1,150 s each on 16 vCPUs (AMD EPYC, Intel Xeon).", "HSE06 single point, 4 runs (177 atoms): 838 to 1,922 s each on 16 vCPUs (AMD EPYC, Intel Xeon)."]}